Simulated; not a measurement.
{"formula": "MgNiPd6", "space_group": "P4/mmm", "property": "Bader charges", "method": {"name": "r²SCAN, with Bader's analysis of the density", "program": "our DFT code", "known_error": "In our tests on over 100 crystals, our DFT code's and VASP's mean charges of an element differed by 0.01 e in the median, and by about 0.3 e at most, in perchlorates, where our DFT code's match a calculation with all the electrons."}, "notes": ["Sites are numbered by element in the order of the structure's list, and are given only where an element's atoms differ by 0.05 e or more.", "A Bader charge is not an oxidation state: in a salt it's usually smaller, and in an alloy it also counts how the atoms share the space.", "Our own script averages the atoms' charges, and gives any maximum of the density on a bond between two like atoms of a non-metal or metalloid to those atoms.", "Electrons between the atoms, as in an electride, count as an atom's unless the density has a maximum there.", "The remaining notes are on the crystal's structure and ground state.", "r²SCAN can give a metal moments that are too large, or that the real one lacks, and can choose the wrong order."], "caution": "The crystal's structure or ground state is in some doubt; see the notes after the results.", "values": {"mean_charges_e": {"Mg": 1.62, "Ni": 0.39, "Pd": -0.33}, "charges_of_unlike_sites_e": {"Pd1": -0.57, "Pd2": -0.12, "Pd3": -0.33}, "mean_basin_volumes_Å3": {"Mg": 5.3, "Ni": 11.2, "Pd": 16.7}}, "structure": {"cell": {"a": 3.878, "c": 7.771}, "sites": [["Mg", "1a", 0, 0, 0], ["Ni", "1b", 0, 0, 0.5], ["Pd", "1c", 0.5, 0.5, 0], ["Pd", "1d", 0.5, 0.5, 0.5], ["Pd", "4i", 0, 0.5, 0.2587]], "relaxed_in": "r²SCAN", "starting_structure": "a calculated one from the Alexandria database"}, "ground_state": {"method": "r²SCAN", "program": "our DFT code", "energy_above_hull_meV_per_atom": 44, "magnetic_order": "ferromagnetic", "kind_of_order_is_decided_in_this_method": false}, "notes_on_the_results": {"notes": ["The remaining notes are on the crystal's structure and ground state.", "The magnetic order is undecided, since the lowest states are too close to rank with confidence."]}, "run_times": {"this_property": ["Our DFT code, r²SCAN single point with Bader charges (8 atoms, 1,024 k-points, spin-polarised): 39 s on 16 vCPUs (AMD EPYC)."]}}